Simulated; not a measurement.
{"formula": "Ba3BiN", "space_group": "P6_3/mmc", "property": "Bader charges", "method": {"name": "r²SCAN+rVV10, with Bader's analysis of the density", "program": "our DFT code", "known_error": "In our tests on over 100 crystals, our DFT code's and VASP's mean charges of an element differed by 0.01 e in the median, and by about 0.3 e at most, in perchlorates, where our DFT code's match a calculation with all the electrons."}, "notes": ["A Bader charge is not an oxidation state: in a salt it's usually smaller, and in an alloy it also counts how the atoms share the space.", "Our own script averages the atoms' charges, and gives any maximum of the density on a bond between two like atoms of a non-metal or metalloid to those atoms.", "The values leave out spin–orbit coupling.", "The remaining notes are on the crystal's structure and ground state.", "Without spin–orbit coupling, the gap in r²SCAN+rVV10 of a compound of Pb, Bi or Po can be far wider than the real one, as it is in PbTe and Bi₂Te₃.", "With spin–orbit coupling a gap in r²SCAN+rVV10 is usually too narrow, so it needn't be nearer the real one than the gap without."], "caution": "The crystal's structure or ground state is in some doubt; see the notes after the results.", "structure": {"cell": {"a": 7.616, "c": 6.667}, "sites": [["Ba", "6h", 0.8413, 0.6826, 0.25], ["Bi", "2c", "1/3", "2/3", 0.25], ["N", "2a", 0, 0, 0]], "relaxed_in": "r²SCAN+rVV10", "starting_structure": "a calculated one from the Materials Project"}, "values": {"mean_charges_e": {"Ba": 1.23, "Bi": -1.89, "N": -1.79}, "mean_basin_volumes_Å3": {"Ba": 29.6, "Bi": 61.1, "N": 17.7}}, "ground_state": {"method": "r²SCAN+rVV10", "program": "our DFT code", "energy_above_hull_meV_per_atom": 0, "magnetic_order": "none"}, "notes_on_the_results": {"notes": ["The remaining notes are on the crystal's structure and ground state.", "Learned potentials relaxed some other structures of this formula and put them higher, and DFT didn't calculate them, so one may still be lower."]}, "run_times": {"this_property": ["Our DFT code, r²SCAN+rVV10 single point with Bader charges (10 atoms, 150 k-points): 12 s on 4 vCPUs (AMD EPYC)."]}}